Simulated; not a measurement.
{"formula": "Cs2Ce2Se5", "space_group": "Cmce", "property": "relaxed structure and formation energy", "method": {"name": "r²SCAN+rVV10", "program": "dft", "known_error": "On compounds with a large volume per atom in our tests, it missed measured formation enthalpies by 0.06 eV per atom and volumes by 1.7% on average."}, "notes": ["A learned potential took the relaxation's first steps, and DFT finished it. No distortion of lower symmetry was looked for, except any that an order of spins or orbitals brings, so the crystal may be unstable against one.", "The hull is built from a list of measured and predicted phases of these elements, in the same method. Most of those were relaxed by a learned potential and then loosely by DFT, which in a few left the potential's cell as it was.", "A label such as Se1 counts that element's sites, in the structure's order.", "The formation energy is relative to bcc Cs, fcc Ce and trigonal Se.", "Our list of phases has no other structure of this formula, so none was compared.", "r²SCAN leaves the 4f electron of trivalent Ce at the Fermi level, which can make an insulator a metal. A partly filled 4f shell has several states in r²SCAN, and a calculation can end in one that is up to 0.1 eV per atom above the lowest."], "caution": "Some of these results are doubtful; see the notes after them.", "structure": {"cell": {"a": 17.306, "b": 8.057, "c": 8.064}, "sites": [["Cs", "8d", 0.208, 0, 0], ["Ce", "8f", 0, 0.1643, 0.3361], ["Se", "4a", 0, 0, 0], ["Se", "16g", 0.1049, 0.1437, 0.6436]], "relaxed_in": "r²SCAN+rVV10", "before_relaxation": {"source": "a calculated one from the Alexandria database", "space_group": "Cmce", "cell": {"a": 17.621, "b": 8.126, "c": 8.133}, "sites": [["Cs", "8d", 0.2057, 0, 0], ["Ce", "8f", 0, 0.1641, 0.3357], ["Se", "4a", 0, 0, 0], ["Se", "16g", 0.1035, 0.1426, 0.6425]]}}, "values": {"formation_energy_eV_per_atom": -1.777, "energy_above_hull_meV_per_atom": 45, "cohesive_energy_eV_per_atom": 4.42, "band_gap_eV": 0.52, "gap_is_direct": true, "least_direct_gap_eV": 0.52, "density_g_per_cm3": 5.56, "volume_Å3_per_atom": 31.23, "magnetic_order": "none", "dimensions_of_bonding": 3, "is_polar": false, "nearest_neighbours_Å": {"Ce–Se": 2.85, "Cs–Se": 3.57}, "neighbours": {"Cs": "7 Se at 3.57 to 3.63 Å", "Ce": "8 Se at 2.85 to 3.08 Å and 1 Ce at 3.74 Å", "Se1": "4 Ce (2 at 3.01 and 2 at 3.02 Å) and 2 Cs at 3.60 Å", "Se2": "3 Ce (1 at 2.85 and 2 at 3.08 Å) and 3 Cs (1 at 3.57, 1 at 3.58 and 1 at 3.63 Å)"}, "lowest_mixture_of_other_formulas": [{"formula": "CsCeSe2", "space_group": "R-3m", "share_of_atoms": 0.635, "formation_energy_eV_per_atom": -2.023, "structure_is_by_analogy": true}, {"formula": "CsCe2Se6", "space_group": "Immm", "share_of_atoms": 0.286, "formation_energy_eV_per_atom": -1.599, "structure_is_by_analogy": true}, {"formula": "Cs2Se3", "space_group": "Cmc2_1", "share_of_atoms": 0.079, "formation_energy_eV_per_atom": -1.013, "structure_is_from": "the Materials Project"}], "energy_above_that_mixture_meV_per_atom": 45}, "notes_on_the_results": {"notes": ["With a gap as narrow as this crystal's, r²SCAN+rVV10 can put the wrong valley lowest, as it does in Ge.", "Through its 8 Se, Ce shares faces with 5 Ce, and corners with 2 Ce. That count leaves out Cs.", "The relaxed crystal is itself among the listed phases, one from Alexandria.", "No moments survive from a start with parallel spins.", "The band gap is direct, at Γ. The conduction bands are as low at the zone-boundary point k = (1, 0, 0), to within 0.01 eV. Here k is in the reciprocal axes of the conventional cell.", "At its size, the gap in r²SCAN+rVV10 is typically 20 to 40% too narrow, by our tests, and can be under half the real one.", "Its Ce comes out tetravalent, with no moment, which is doubtful in a compound without N, O, F or Cl: in our tests Ce was trivalent in all 30 such compounds that had a gap and a measured structure, though most of their formulas ask for that. So the real crystal, if it exists, may have moments on Ce, and then a narrower gap or none, whatever the method's usual error."]}, "run_times": {"relaxation_and_ground_state": ["The learned potential PET-MAD, first guess at the structure, which DFT may not use (18 atoms): 14 s on 4 vCPUs (AMD EPYC).", "r²SCAN+rVV10 single point, 3 runs (18 atoms): from 85 s (90 k-points) to 3.7 min (192 k-points) on 4 vCPUs, summing to 7.6 min.", "r²SCAN+rVV10 relaxation (18 atoms, 36 k-points, 5 steps): 2.5 min on 4 vCPUs (AMD EPYC 9R45).", "r²SCAN+rVV10 single point with band energies (18 atoms, 48 k-points, bands at 64 k-points): 2.9 min on 4 vCPUs (Intel Xeon 6975P-C).", "r²SCAN+rVV10 single point with band energies (18 atoms, 48 k-points, bands at 8 k-points): 35 s on 16 vCPUs (AMD EPYC).", "Together these used 62 vCPU-minutes."]}}